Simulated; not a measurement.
{"formula": "Li4Pt2AlGe", "space_group": "P-4m2", "property": "orbital make-up of the electronic states", "method": {"name": "r²SCAN, with Löwdin's projections of the states", "program": "our DFT code", "known_error": "In our tests on 61 crystals, our DFT code and VASP agreed within 0.05 eV on a centre and 1 point on a share nine times in ten, but another choice of orbitals often changes a share by 10 to 60% of itself, and typically moves a centre by 0.1 eV, or by 0.3 for an early metal's d and 0.7 for a metal's p."}, "notes": ["Our DFT code projects the states on free atoms' orbitals, made orthogonal by Löwdin's method, and our own script averages over energy, so counts and shares are approximate.", "A shell's centre is the mean energy of the middle 80% of its filled states, over all its element's atoms, and its marks are the means around their 10% and 90% points. Its count includes its share of the bonds, so a formally empty shell has one too.", "Energies are from the Fermi level, and states are counted down to −12 eV, or −17 for Al 3p, Ge 4s and Ge 4p. A shell may have gaps between its marks, so its centre is a mean and needn't be a level. Weight in a distant band can pull a mark far out, and the centre too.", "Densities of states are of both spins, and are converged to about 5%, except beside narrow peaks and in dips. Those at the Fermi level are averaged over about 0.1 eV, so beside a steep edge they take in its tail.", "The rest of the states lies in shells that aren't named, such as most elements' outer s, or in no orbital, as between the atoms. Most metals' empty p shells aren't projected on, so their neighbours' counts and shares take in part of that weight.", "These states are calculated without spin–orbit coupling, which would split Pt 5d."], "values": {"filled_shells": {"Pt 5d": {"electrons_per_atom": 9.2, "centre_eV": -3.57, "lower_mark_eV": -4.8, "upper_mark_eV": -2.2}, "Al 3p": {"electrons_per_atom": 2.5, "centre_eV": -2.93, "lower_mark_eV": -5.3, "upper_mark_eV": -0.4}, "Ge 4s": {"electrons_per_atom": 1.5, "centre_eV": -9.11, "lower_mark_eV": -10.2, "upper_mark_eV": -3.0}, "Ge 4p": {"electrons_per_atom": 3.3, "centre_eV": -3.42, "lower_mark_eV": -5.4, "upper_mark_eV": -0.5}}, "states_at_the_fermi_level_per_eV_per_atom": 0.31, "mean_states_per_eV_per_atom_in_ranges_from_the_fermi_level": {"−1.5 to 0 eV": 0.3, "−0.3 to 0 eV": 0.33, "0 to 0.3 eV": 0.32, "0 to 1.5 eV": 0.26}, "shares_at_the_fermi_level_percent": {"Ge 4p": 28, "Al 3p": 24, "Pt 5d": 24, "Ge 4s": 2, "the rest": 22}, "states_at_the_fermi_level_per_eV_per_atom_of_its_element": {"Pt 5d": 0.3, "Al 3p": 0.61, "Ge 4s": 0.047, "Ge 4p": 0.71}}, "structure": {"cell": {"a": 4.246, "c": 6.006}, "sites": [["Li", "1a", 0, 0, 0], ["Li", "1c", 0.5, 0.5, 0.5], ["Li", "2g", 0, 0.5, 0.255], ["Pt", "2g", 0, 0.5, 0.7499], ["Al", "1b", 0.5, 0.5, 0], ["Ge", "1d", 0, 0, 0.5]], "relaxed_in": "r²SCAN", "starting_structure": "a calculated one from the Open Quantum Materials Database"}, "ground_state": {"method": "r²SCAN", "program": "our DFT code", "energy_above_hull_meV_per_atom": 14, "magnetic_order": "none"}, "notes_on_the_results": {"notes": ["Within 1.5 eV of the Fermi level the density of states, per eV and atom and averaged over about 0.1 eV, is highest (0.37) at −0.35 eV. Within 1.5 eV of the Fermi level it is lowest (0.20) at +1.45 eV."]}, "run_times": {"this_property": ["Our DFT code, r²SCAN single point with density of states (8 atoms, 486 k-points, 2,816-point k-mesh for the density of states): 58 s on 16 vCPUs (Intel Xeon)."]}}